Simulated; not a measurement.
{"formula": "C18H18Eu2N2O22", "space_group": "P-1", "property": "magnetic ordering temperature, exchange couplings and magnons", "method": {"name": "r²SCAN+U (U = 5.4 eV on Eu) linear response, with a classical Monte Carlo", "program": "The DFT code and UppASD 6.0.2", "known_error": "Our tests had too few crystals with such spins to give its error."}, "notes": ["These values belong to the calculated collinear order, which may well not be the real one, and another order would have others.", "The spins are turned slightly, with all the electrons free to relax, and the energy is mapped on E = −Σ J e·e over pairs of unit vectors, so a positive J favours parallel spins.", "The response is on a k-mesh of 40 points, with 632 empty bands and a smearing of 0.05 eV.", "The Curie–Weiss temperature is much rougher than an ordering temperature, and can have the wrong sign where couplings compete.", "With the same couplings, quantum spins S would have mean-field and Curie–Weiss temperatures (S + 1)/S times as large as these classical ones.", "The model leaves out the spins' dipolar energy, which matters where they order at a few kelvin.", "With a U the couplings and magnons may still be too strong. Classical spins order too low, which can hide that in the temperature.", "The remaining notes are on the crystal's structure and ground state.", "r²SCAN puts Eu's filled 4f levels too high, which narrows the gap of a compound of divalent Eu or closes it, and its volume can be 5% too small. It also binds trivalent Eu too weakly, by about 0.6 eV for each Eu atom beyond its usual error, in our test against measurement.", "Beside the open 4f shell of trivalent Ce, Eu or Yb, the gap in r²SCAN+rVV10 usually opens at the 4f levels, and was 4 to 8 times too narrow in our tests on five oxides.", "r²SCAN+rVV10 can choose the wrong magnetic order, or give one to a crystal that really has none."], "caution": "Some of these results are doubtful; see the notes after them.", "structure": {"cell": {"a": 7.596, "b": 8.03, "c": 10.493, "alpha": 104.2, "beta": 101.05, "gamma": 92.85}, "sites": [["N", "2i", 0.163, 0.1138, 0.1783], ["H", "2i", 0.1258, 0.1281, 0.2723], ["H", "2i", 0.1379, 0.3701, 0.1865], ["H", "2i", 0.1847, 0.8558, 0.1684], ["H", "2i", 0.2646, 0.6775, 0.9701], ["H", "2i", 0.3291, 0.059, 0.8526], ["H", "2i", 0.302, 0.6048, 0.3464], ["H", "2i", 0.3129, 0.6061, 0.2001], ["H", "2i", 0.3812, 0.6928, 0.7793], ["H", "2i", 0.4623, 0.6936, 0.6524], ["Eu", "2i", 0.3028, 0.3168, 0.6282], ["C", "2i", 0.009, 0.0011, 0.4285], ["C", "2i", 0.0472, 0.5008, 0.4407], ["C", "2i", 0.1778, 0.2516, 0.1302], ["C", "2i", 0.2014, 0.9563, 0.1179], ["C", "2i", 0.2416, 0.2349, 0.0127], ["C", "2i", 0.258, 0.931, 0.9963], ["C", "2i", 0.2724, 0.3908, 0.9624], ["C", "2i", 0.2814, 0.0746, 0.9456], ["C", "2i", 0.477, 0.9526, 0.5521], ["O", "2i", 0.0446, 0.4694, 0.6621], ["O", "2i", 0.0581, 0.1257, 0.6662], ["O", "2i", 0.094, 0.1365, 0.4205], ["O", "2i", 0.2103, 0.472, 0.4559], ["O", "2i", 0.2278, 0.5315, 0.0266], ["O", "2i", 0.2901, 0.7774, 0.9276], ["O", "2i", 0.3434, 0.3735, 0.8622], ["O", "2i", 0.3588, 0.6686, 0.2943], ["O", "2i", 0.385, 0.0258, 0.6316], ["O", "2i", 0.4376, 0.6224, 0.7121], ["O", "2i", 0.4637, 0.1919, 0.4519]], "relaxed_in": "r²SCAN+rVV10", "starting_structure": "a measured one from the Crystallography Open Database"}, "values": {"curie_temperature_K": null}, "ground_state": {"method": "r²SCAN+rVV10", "program": "dft", "energy_above_hull_meV_per_atom": 115, "magnetic_order": "ferromagnetic", "kind_of_order_is_decided_in_this_method": false}, "notes_on_the_results": {"notes": ["None of the figures below is given as a value, since its Eu has the moment of the trivalent ion, whose real orbital moment cancels its spin, so that the real crystal may lack the model's spins on Eu.", "In this calculation it is an insulator. Its spins are Eu 6.00 μB, with what they induce around them.", "The chief couplings in meV, each with the first atom's number of such neighbours: Eu–Eu 0.00 (1 at 5.56 Å), −0.05 (1 at 6.13 Å), −0.02 (1 at 6.32 Å), −0.01 (1 at 6.36 Å).", "All of one atom's couplings add up to: Eu −0.08 meV. The model fades them out between 7 and 14 Å, and each sum is of the faded ones, though the chief couplings are given whole.", "Cooled in UppASD, the model ends in another collinear order, 0.08 meV per spin below this order. In that state the Eu–Eu pairs at 6.13 Å that are parallel in this order have a mean cosine of −1.00, and the Eu–Eu pairs at 6.32 Å that are parallel in this order have a mean cosine of −1.00.", "In a classical Monte Carlo (UppASD) the cooled state orders at 0.09 K, against 0.31 K in mean field. That state isn't the collinear order that was calculated. Couplings from small turns may not hold so far from the calculated order, so they suggest only that turning some spins would lower it. In one direction its order has next to no stiffness, since its layers or chains are hardly coupled or since couplings cancel, and a lone layer or chain of such spins never quite orders. So the Monte Carlo's figure is only an estimate: the temperature at which the order spreads across the finite sample that was simulated, or across one of its layers. Whether and where the real crystal orders would depend on its anisotropy and on quantum fluctuations, which are left out. The Curie–Weiss temperature is −0.31 K for these classical spins.", "In our tests this response put near neighbours' couplings up to about 4 meV too far in favour of the order that it started from. With couplings as weak as these, that can decide whether the order is stable, and raise its temperature and its magnons' energies and speeds.", "The remaining notes are on the crystal's structure and ground state.", "Its Eu has a moment of about 6 μB, which marks it as trivalent, or nearly so. The real trivalent ion has no moment in its ground state, since its orbital moment, which is left out here, cancels its spin. r²SCAN+rVV10 also puts its one empty majority-spin 4f level at or just above the Fermi level, which closes any real gap or makes it far too narrow.", "The magnetic order is undecided, since the lowest states are too close to rank with confidence."]}, "run_times": {"this_property": ["r²SCAN+U single point (62 atoms, 32 k-points, spin-polarised, light settings): 32 s on 16 vCPUs (AMD EPYC).", "r²SCAN+U single point with exchange couplings (62 atoms, 40 k-points, spin-polarised): 17 min on 32 vCPUs (Intel Xeon).", "UppASD, classical Heisenberg Monte Carlo temperature scan with the model's ground state (2 spins and 38 couplings per cell, supercells of some thousands of spins): 35 s on 16 vCPUs (Intel Xeon).", "Together these used 9.6 vCPU-hours."]}}